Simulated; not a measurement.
{"formula": "BiMn2Se4", "space_group": "Cmcm", "property": "electric field gradients and quadrupole couplings", "method": {"name": "r²SCAN", "program": "dft", "known_error": "In our tests on 74 crystals, none a known magnet or with a U, 83 quadrupole couplings lay typically 10% from the measured ones, but small ones can be far off, and in four salts with nearly degenerate d orbitals Fe's Mössbauer splittings were mostly 1.6 to 3 times too large."}, "notes": ["The gradients are for atoms at rest. Vzz is the tensor's principal value of largest size. A coupling is the size of eQVzz/h, for the isotope's tabulated quadrupole moment Q (Stone, IAEA, INDC(NDS)-0833, 2021, and for Bi arXiv:2503.19488). A site's number counts its element's sites in the structure's order. The gradients are calculated with harder PAW data than usual, which can change the gradients at elements other than Bi by about a tenth.", "Spin–orbit coupling is left out, which can move the gradients at and beside Bi. In our tests it moved some heavy elements' by next to nothing, and Bi's in Bi₂Se₃ by over half.", "The gradients are those of the magnetic state, whose order, uneven filling of the orbitals or slight distortion can give a site a gradient or an asymmetry that the structure's symmetry forbids. Where it makes a site's atoms differ, the largest is given. An NQR line leaves out the hyperfine field of that order, which would split it.", "The remaining notes are on the crystal's structure and ground state.", "Without a U, r²SCAN can turn an insulating sulfide or selenide with moments into a metal, as r²SCAN did GaV₄S₈ in our tests, though most such metals had no gap in HSE06 either.", "r²SCAN can give a metal moments that are too large, or that the real one lacks, and can choose the wrong order."], "caution": "Some of these results are doubtful; see the notes after them.", "structure": {"cell": {"a": 3.905, "b": 12.708, "c": 12.758}, "sites": [["Bi", "4c", 0, 0.1035, 0.25], ["Mn", "8f", 0, 0.366, 0.0618], ["Se", "4a", 0, 0, 0], ["Se", "4c", 0, 0.4404, 0.25], ["Se", "8f", 0, 0.271, 0.6126]], "relaxed_in": "r²SCAN", "starting_structure": "a calculated one from the Alexandria database"}, "values": {"sites": {"Bi": {"Vzz_1e21_V_per_m2": 16.8, "asymmetry": 0.34, "Vzz_axis": "along c", "isotope": "209Bi", "quadrupole_coupling_size_MHz": 171, "highest_NQR_line_MHz": 28.3}, "Mn": {"Vzz_1e21_V_per_m2": -2.51, "asymmetry": 0.18, "isotope": "55Mn", "quadrupole_coupling_size_MHz": 20.0, "highest_NQR_line_MHz": 5.98}, "Se1": {"Vzz_1e21_V_per_m2": -8.68, "asymmetry": 0.57}, "Se2": {"Vzz_1e21_V_per_m2": 4.86, "asymmetry": 0.39}, "Se3": {"Vzz_1e21_V_per_m2": -4.37, "asymmetry": 0.69}}}, "ground_state": {"method": "r²SCAN", "program": "dft", "energy_above_hull_meV_per_atom": 52, "magnetic_order": "ferromagnetic"}, "notes_on_the_results": {"notes": ["By Löwdin's projections, Bi's p orbital along the axis of Vzz holds 0.75 electrons, and the two across it 0.76 each on average. These counts move charge from anions to cations, so they compare only between sites with like neighbours, and to about 0.03 electron. In our tests an imbalance of under 0.2 electron followed the gradient poorly.", "At Mn, Se1, Se2 and Se3, a coarser mesh of k-points may change the gradient by up to a quarter, or by 0.04 × 10²¹ V/m² where it is small."]}, "run_times": {"this_property": ["r²SCAN single point with electric field gradients, 2 runs (14 atoms, spin-polarised, 800 eV cutoff): 2.8 min (324 k-points) and 5.1 min (640 k-points) on 16 vCPUs (Intel Xeon).", "r²SCAN single point (14 atoms, 320 k-points, spin-polarised): 2.0 min on 16 vCPUs (Intel Xeon).", "Together these used 2.6 vCPU-hours."]}}